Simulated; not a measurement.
{"formula": "KLi4AlO4", "space_group": "P2_1/c", "property": "spin–orbit splittings at the band edges", "method": {"name": "r²SCAN with spin–orbit coupling", "program": "dft", "known_error": "In our tests on 11 semiconductors with no atom heavier than tellurium, r²SCAN's split-off energies were typically 5% under the measured ones (in Carrier and Wei, arXiv:cond-mat/0403409), while its gaps are usually too narrow, and its spin splittings have had only one test against measurement (Sakano et al., arXiv:1205.3005)."}, "notes": ["The bands, and so the gap, were made self-consistent with spin–orbit coupling, with no atom moved.", "The crystal has an inversion, which with time reversal keeps every level twofold, so no band's spins are split.", "The remaining notes are on the crystal's structure and ground state.", "The gap in r²SCAN is typically 20 to 30% too narrow, by our tests."], "values": {"r²SCAN_gap_without_the_coupling_eV": 4.92, "r²SCAN_gap_with_the_coupling_eV": 4.92, "valence_top_at": "Γ", "conduction_bottom_at": "Γ", "valence_spin_splitting_meV": 0, "valence_spin_splitting_coefficient_α_eV_Å": 0, "conduction_spin_splitting_meV": 0, "conduction_spin_splitting_coefficient_α_eV_Å": 0}, "structure": {"cell": {"a": 5.514, "b": 15.331, "c": 10.985, "beta": 109.67}, "sites": [["K", "4e", 0.0489, 0.073, 0.1673], ["K", "4e", 0.4062, 0.7026, 0.2733], ["Li", "4e", 0.0607, 0.5772, 0.0427], ["Li", "4e", 0.0884, 0.6231, 0.7712], ["Li", "4e", 0.1073, 0.7389, 0.4777], ["Li", "4e", 0.2144, 0.1613, 0.6261], ["Li", "4e", 0.3113, 0.5205, 0.9232], ["Li", "4e", 0.328, 0.6205, 0.6276], ["Li", "4e", 0.3587, 0.0661, 0.9772], ["Li", "4e", 0.4718, 0.1535, 0.4924], ["Al", "4e", 0.1899, 0.2268, 0.8799], ["Al", "4e", 0.3841, 0.0165, 0.7033], ["O", "4e", 0.038, 0.1341, 0.9211], ["O", "4e", 0.0485, 0.0366, 0.6394], ["O", "4e", 0.0661, 0.2371, 0.7091], ["O", "4e", 0.0982, 0.1814, 0.4497], ["O", "4e", 0.4414, 0.5639, 0.1017], ["O", "4e", 0.4498, 0.6099, 0.8251], ["O", "4e", 0.4706, 0.7157, 0.5515], ["O", "4e", 0.4981, 0.0031, 0.1314]], "relaxed_in": "r²SCAN", "starting_structure": "a calculated one from the Materials Project"}, "ground_state": {"method": "r²SCAN", "program": "dft", "energy_above_hull_meV_per_atom": 3, "magnetic_order": "none"}, "notes_on_the_results": {"notes": ["Without the coupling, neither edge is a threefold level that lies clear of the other bands, so no split-off energy is given."]}, "run_times": {"this_property": ["r²SCAN+SOC single point with band energies (80 atoms, 12 k-points, with a search for the band edges over many further k-points): 60 s on 16 vCPUs (AMD EPYC)."]}}